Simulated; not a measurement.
{"material": "amorphous SiO₂/largely crystalline HfO₂ with an oxide layer of 75% Al and 25% Ge", "family": "dipole layers between amorphous silica and largely crystalline hafnia", "design": {"dopant": "Ge", "codopant": "Al", "share": 75}, "added_cations_1e14_per_cm2": {"Al": 5.44, "Ge": 1.81}, "method": "Learned potentials made this structure. NEP89 quenched the two films, and PET-MAD relaxed them, and then, with every mass set to 25 u, melted the middle of the stack at 5000 K, held it at 3200 K for 4.5 ps, cooled it to 1400 K in 9 ps and then to 100 K, and relaxed it. r²SCAN at 500 eV (PAW, Γ point, dipole correction) then relaxed it for up to 12 steps, towards 0.12 eV/Å. Atoms tagged 0 stayed where the potentials put them, and those tagged 2 moved as one body. The undoped stacks' and crystalline oxides' values were calculated beforehand in the DFT code, with the same PAW files. A threshold shift is the vacuum step of a blank, which is the same stack with a layer of HfO₂, less this stack's.", "check_against_measurements": "This method missed its check: for six elements, differences between mean shifts were 0.32 V off, where 0.25 was allowed and predicting no change gives 0.44. That supports a large change's direction, and not its size. The other quantities are unchecked. Measured with Al alone, in other stacks: +40 mV for each 10¹⁴/cm² (Suarez-Segovia et al., IEEE Electron Device Letters), and +0.12 V for 0.56 nm of its oxide (Zheng et al., IEEE Transactions on Electron Devices, 2022). No measured shift was compared for Ge.", "limits": "There is no silicon channel, gate metal or fixed charge, and the layer was put at the interface by hand. The potentials have no explicit long-range electrostatics. PET-MAD's energies favour large dipoles more than r²SCAN's do, so it probably exaggerates differences between layers. The slab's free faces can set its gap. The melt's height is fixed by an assumed volume for each oxide, which the added thickness mostly repeats.", "note": "This is one small glass. Its step scatters from glass to glass by 0.6 to 1.2 V, depending on the layer, so only the mean of many is a prediction. A state's shares are as the DFT code divides it among the atoms, and another division would give other shares.", "zero_of_the_shifts": "The blank only adds HfO₂ to HfO₂, which should shift nothing, yet its vacuum step lies 0.26 ± 0.05 V from that of the stack with no layer, for an unknown cause. So the zero of these shifts is unsure by about that much, and those from the blank were mostly more negative than the measured ones.", "threshold_shift_of_all_cells_V": {"mean": 0.224, "standard_error": 0.083, "cells": 125, "mean_from_the_stack_with_no_layer": 0.476}, "r2SCAN": {"vacuum_step_hafnia_less_silica_eV": -1.948, "slab_gap_eV": 4.135, "highest_filled_state_shares": {"O": 0.96, "Si": 0.03, "Hf": 0.0, "Al": 0.01, "Ge": 0.0}, "lowest_empty_state_shares": {"O": 0.39, "Si": 0.0, "Hf": 0.61, "Al": 0.0, "Ge": 0.0}, "threshold_shift_V": 0.52, "largest_force_left_eV_per_angstrom": 0.113, "dopants": {"Al": {"effective_coordination_number": 4.29, "oxygen_bond_angstrom": 1.797, "share_of_its_oxygens_on_Si": 0.15, "share_of_its_oxygens_on_Hf": 0.7}, "Ge": {"effective_coordination_number": 3.9, "oxygen_bond_angstrom": 1.752, "share_of_its_oxygens_on_Si": 0.5, "share_of_its_oxygens_on_Hf": 0.38}}, "Si_O_Si_bridges": 43, "oxygens_on_one_Si": 10, "O_O_bonds": 0}, "structure_from_the_learned_potentials": {"cell_angstrom": [10.5, 10.5, 29.0], "elements": "O Si Si Si O O O Si O O O Si Si O Si O Si Si Si O Si O O Si O O O Si Si O O O O O Si O O Si O O Si O O O O Si O O Si O O O O Si O Si O O O Si Si O O Si O O O O O O O O O O O O O O O Hf O O O Hf O O O Hf O O Hf O Hf O O O O Hf O O O Hf O O Hf O O Hf Hf Hf O O O Hf O Hf O O O O O Hf Hf Hf Hf O O O Hf Hf O O Hf O O O Hf Hf Hf O Hf O O O O Al Al O O O O Ge Al O O O Al O O O O Al Al Ge O", "tags": "001111000001101110010001101001100011101001111100110101001111100011011110122121111112121212212111211222211221211221212212121221111222122211212221111111111111111111111", "positions_angstrom": [[3.377, 3.662, 6.042], [4.443, 4.417, 7.026], [7.188, 6.594, 9.243], [4.021, 1.531, 13.205], [7.499, 3.995, 11.727], [0.085, 5.978, 11.404], [4.053, 10.207, 8.491], [3.452, 9.07, 7.488], [10.32, 10.194, 5.856], [0.429, 7.787, 7.139], [9.6, 4.135, 7.353], [5.667, 7.649, 11.464], [4.817, 10.206, 9.911], [0.727, 4.237, 5.398], [4.875, 5.04, 14.916], [3.76, 0.658, 10.681], [9.934, 7.329, 10.766], [1.226, 7.245, 8.487], [0.24, 4.218, 8.472], [5.091, 3.937, 19.563], [5.361, 7.169, 6.97], [0.87, 9.965, 8.31], [9.397, 2.346, 5.365], [8.268, 9.101, 12.547], [0.936, 1.08, 10.217], [4.699, 8.564, 6.584], [8.164, 2.108, 10.25], [9.644, 3.925, 5.766], [10.428, 0.563, 8.986], [5.265, 2.478, 12.806], [9.058, 10.369, 9.531], [4.219, 6.012, 6.903], [7.773, 5.666, 7.998], [6.551, 6.678, 5.978], [2.388, 1.525, 10.856], [4.951, 4.182, 11.014], [9.933, 3.871, 9.89], [0.819, 9.331, 6.81], [4.126, 6.448, 15.03], [2.749, 7.837, 8.325], [1.814, 3.294, 6.245], [6.961, 8.301, 12.148], [2.543, 1.629, 12.501], [3.26, 4.16, 17.807], [5.822, 4.854, 13.583], [1.624, 5.641, 11.897], [6.019, 4.172, 6.633], [0.948, 5.666, 8.583], [7.849, 0.549, 10.4], [6.342, 0.291, 9.859], [9.992, 1.498, 7.732], [9.59, 8.383, 11.935], [1.41, 1.772, 5.834], [3.627, 4.224, 10.104], [2.364, 9.515, 6.36], [7.235, 5.285, 6.488], [4.625, 7.278, 12.565], [2.625, 2.983, 10.279], [0.625, 7.897, 9.838], [8.866, 3.304, 11.064], [5.935, 3.909, 12.268], [4.112, 3.984, 8.55], [5.928, 7.349, 8.498], [10.37, 1.303, 6.151], [6.32, 6.385, 10.624], [9.728, 2.812, 12.361], [1.483, 3.366, 7.843], [8.077, 0.092, 11.934], [4.919, 8.739, 10.519], [8.612, 7.125, 9.831], [2.721, 5.49, 10.653], [8.346, 4.826, 5.372], [9.322, 1.749, 17.386], [3.397, 5.33, 21.818], [10.396, 0.079, 21.815], [4.721, 0.015, 13.213], [6.896, 7.858, 21.628], [1.746, 9.156, 19.725], [1.614, 4.179, 12.635], [3.411, 2.782, 19.443], [5.05, 1.405, 19.94], [1.767, 1.328, 19.88], [8.276, 9.496, 17.082], [10.397, 3.856, 23.203], [1.789, 6.604, 20.058], [8.645, 2.562, 23.575], [10.013, 4.974, 14.24], [1.646, 1.193, 22.097], [5.337, 9.967, 16.149], [5.146, 7.815, 23.583], [3.397, 3.855, 23.2], [8.695, 1.714, 19.894], [5.148, 1.192, 22.097], [1.983, 6.772, 12.968], [9.03, 6.499, 16.209], [0.018, 7.046, 18.232], [3.395, 2.604, 21.614], [6.81, 8.058, 19.564], [3.408, 6.622, 18.037], [1.65, 5.003, 23.634], [3.396, 0.077, 21.812], [8.646, 6.448, 22.115], [1.646, 2.562, 23.568], [3.828, 1.775, 17.637], [3.349, 7.934, 19.529], [8.647, 10.259, 23.631], [10.397, 5.332, 21.822], [9.27, 8.569, 15.77], [10.395, 9.112, 23.21], [10.5, 2.526, 19.151], [3.537, 1.363, 14.86], [5.146, 2.561, 23.569], [10.389, 2.608, 21.616], [8.65, 5.812, 18.112], [5.147, 5.002, 23.633], [10.255, 8.44, 19.626], [10.387, 7.859, 21.628], [8.644, 7.816, 23.59], [8.578, 6.802, 19.942], [6.895, 2.606, 21.615], [0.281, 10.156, 15.735], [8.646, 1.195, 22.1], [6.797, 2.656, 19.507], [5.149, 6.444, 22.111], [6.898, 3.854, 23.203], [0.726, 7.635, 15.568], [5.141, 6.723, 20.016], [6.876, 1.085, 18.173], [5.179, 5.424, 18.146], [3.396, 9.111, 23.206], [6.898, 5.331, 21.82], [1.648, 10.258, 23.628], [1.568, 5.413, 18.404], [5.145, 10.257, 23.629], [1.644, 7.816, 23.582], [8.648, 5.004, 23.635], [2.603, 3.073, 16.185], [5.093, 0.286, 17.946], [6.897, 9.11, 23.209], [7.355, 4.293, 18.537], [1.647, 6.445, 22.111], [6.897, 0.077, 21.815], [3.394, 7.855, 21.626], [10.078, 4.391, 18.494], [5.066, 9.163, 19.139], [3.408, 7.329, 13.742], [0.152, 5.928, 15.526], [1.301, 4.88, 16.395], [0.734, 2.501, 14.943], [10.367, 10.271, 18.627], [3.003, 8.92, 14.67], [4.258, 10.167, 14.859], [1.613, 0.076, 18.564], [3.702, 3.894, 14.836], [6.779, 6.83, 17.992], [1.302, 1.785, 17.454], [1.71, 9.052, 15.918], [1.64, 3.816, 19.66], [8.422, 9.12, 14.138], [2.578, 9.677, 17.337], [8.326, 9.396, 19.637], [8.591, 0.288, 18.306], [0.061, 1.366, 16.208], [0.25, 3.588, 13.554], [5.646, 4.814, 16.328]]}, "structure_after_r2SCAN": {"cell_angstrom": [10.5, 10.5, 29.0], "elements": "O Si Si Si O O O Si O O O Si Si O Si O Si Si Si O Si O O Si O O O Si Si O O O O O Si O O Si O O Si O O O O Si O O Si O O O O Si O Si O O O Si Si O O Si O O O O O O O O O O O O O O O Hf O O O Hf O O O Hf O O Hf O Hf O O O O Hf O O O Hf O O Hf O O Hf Hf Hf O O O Hf O Hf O O O O O Hf Hf Hf Hf O O O Hf Hf O O Hf O O O Hf Hf Hf O Hf O O O O Al Al O O O O Ge Al O O O Al O O O O Al Al Ge O", "tags": "001111000001101110010001101001100011101001111100110101001111100011011110122121111112121212212111211222211221211221212212121221111222122211212221111111111111111111111", "positions_angstrom": [[3.377, 3.662, 6.042], [4.443, 4.417, 7.026], [7.205, 6.609, 9.222], [4.072, 1.45, 13.114], [7.516, 3.937, 11.652], [0.061, 5.97, 11.388], [4.053, 10.207, 8.491], [3.452, 9.07, 7.488], [10.32, 10.194, 5.856], [0.429, 7.787, 7.139], [9.6, 4.135, 7.353], [5.696, 7.603, 11.467], [4.859, 10.217, 9.884], [0.727, 4.237, 5.398], [4.94, 4.977, 14.841], [3.778, 0.614, 10.694], [9.932, 7.331, 10.749], [1.226, 7.245, 8.487], [0.24, 4.218, 8.472], [5.207, 3.797, 19.474], [5.361, 7.169, 6.97], [0.87, 9.965, 8.31], [9.397, 2.346, 5.365], [8.223, 9.057, 12.56], [0.933, 1.061, 10.226], [4.699, 8.564, 6.584], [8.238, 2.052, 10.2], [9.644, 3.925, 5.766], [10.428, 0.563, 8.986], [5.3, 2.42, 12.721], [9.072, 10.314, 9.506], [4.219, 6.012, 6.903], [7.773, 5.666, 7.998], [6.551, 6.678, 5.978], [2.398, 1.483, 10.844], [4.956, 4.189, 10.991], [9.959, 3.859, 9.894], [0.819, 9.331, 6.81], [4.22, 6.4, 14.949], [2.749, 7.837, 8.325], [1.814, 3.294, 6.245], [6.924, 8.153, 12.362], [2.559, 1.57, 12.49], [3.367, 4.026, 17.713], [5.886, 4.805, 13.514], [1.588, 5.572, 11.872], [6.019, 4.172, 6.633], [0.948, 5.666, 8.583], [7.846, 0.511, 10.33], [6.345, 0.369, 9.736], [9.992, 1.498, 7.732], [9.55, 8.366, 11.925], [1.41, 1.772, 5.834], [3.622, 4.201, 10.096], [2.364, 9.515, 6.36], [7.235, 5.285, 6.488], [4.506, 7.182, 12.393], [2.667, 2.926, 10.26], [0.644, 7.899, 9.849], [8.893, 3.252, 11.032], [5.963, 3.86, 12.203], [4.112, 3.984, 8.55], [5.928, 7.349, 8.498], [10.37, 1.303, 6.151], [6.381, 6.37, 10.616], [9.716, 2.71, 12.336], [1.483, 3.366, 7.843], [7.944, -0.006, 11.858], [5.096, 8.778, 10.519], [8.626, 7.174, 9.785], [2.687, 5.446, 10.634], [8.346, 4.826, 5.372], [9.411, 1.612, 17.304], [3.525, 5.19, 21.707], [10.524, -0.061, 21.704], [4.788, -0.058, 13.115], [7.023, 7.718, 21.517], [1.864, 9.01, 19.609], [1.586, 4.079, 12.539], [3.527, 2.649, 19.338], [5.172, 1.266, 19.831], [1.909, 1.186, 19.778], [8.399, 9.292, 17.1], [10.525, 3.716, 23.093], [1.936, 6.456, 19.953], [8.773, 2.422, 23.464], [10.044, 4.851, 14.212], [1.774, 1.053, 21.987], [5.44, 9.858, 16.027], [5.273, 7.675, 23.473], [3.525, 3.715, 23.09], [8.803, 1.573, 19.792], [5.276, 1.052, 21.987], [1.946, 6.629, 13.023], [9.138, 6.408, 16.119], [0.14, 6.908, 18.15], [3.523, 2.464, 21.504], [6.943, 7.943, 19.451], [3.542, 6.492, 17.935], [1.778, 4.863, 23.524], [3.524, -0.063, 21.701], [8.774, 6.308, 22.004], [1.773, 2.422, 23.458], [3.943, 1.643, 17.536], [3.477, 7.797, 19.42], [8.774, 10.119, 23.521], [10.525, 5.192, 21.712], [9.362, 8.478, 15.696], [10.523, 8.972, 23.1], [10.615, 2.392, 19.047], [3.629, 1.27, 14.786], [5.274, 2.421, 23.459], [10.517, 2.468, 21.506], [8.768, 5.684, 18.001], [5.275, 4.862, 23.523], [10.368, 8.317, 19.528], [10.515, 7.719, 21.518], [8.772, 7.676, 23.479], [8.696, 6.671, 19.832], [7.023, 2.466, 21.504], [0.368, 10.049, 15.679], [8.774, 1.055, 21.99], [6.91, 2.52, 19.396], [5.276, 6.304, 22.001], [7.026, 3.714, 23.092], [0.823, 7.543, 15.503], [5.278, 6.594, 19.908], [6.992, 0.942, 18.066], [5.318, 5.296, 18.07], [3.524, 8.971, 23.096], [7.026, 5.191, 21.709], [1.775, 10.118, 23.518], [1.684, 5.275, 18.304], [5.273, 10.117, 23.519], [1.772, 7.676, 23.471], [8.776, 4.864, 23.525], [2.7, 2.953, 16.089], [5.207, 0.158, 17.834], [7.024, 8.97, 23.099], [7.45, 4.168, 18.435], [1.774, 6.305, 22.001], [7.025, -0.063, 21.704], [3.522, 7.715, 21.516], [10.18, 4.244, 18.388], [5.188, 9.029, 19.02], [3.413, 7.23, 13.682], [0.26, 5.837, 15.43], [1.4, 4.784, 16.298], [0.803, 2.385, 14.864], [10.485, 10.171, 18.562], [3.065, 8.847, 14.569], [4.341, 10.071, 14.756], [1.727, -0.055, 18.471], [3.77, 3.832, 14.752], [6.905, 6.704, 17.892], [1.399, 1.674, 17.36], [1.798, 8.958, 15.834], [1.75, 3.678, 19.56], [8.484, 9.187, 14.138], [2.69, 9.577, 17.234], [8.458, 9.284, 19.614], [8.706, 0.16, 18.256], [0.143, 1.261, 16.123], [0.269, 3.472, 13.507], [5.728, 4.72, 16.233]]}, "run_times": ["melt and quench of 2 cells with the learned potential PET-MAD, 64 runs (165 atoms): 2,256 to 6,742 s each on 4 vCPUs (AMD EPYC, Intel Xeon).", "r²SCAN relaxation, 128 runs (165 atoms): 96 to 715 s each on 16 vCPUs (AMD EPYC, Intel Xeon).", "HSE06 single point, 4 runs (165 atoms): 383 to 537 s each on 16 vCPUs (AMD EPYC)."]}